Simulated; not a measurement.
{"formula": "HfRh6Al5", "space_group": "Cmmm", "property": "relaxed structure and formation energy", "method": {"name": "r²SCAN", "program": "dft", "known_error": "On alloys and other crystals with few anions or none in our tests, it missed measured formation enthalpies by 0.05 eV per atom and volumes by 1.5% on average. Its competing phases and elements may have used any of our builds. Put on one zero, their energies agreed within 0.13 meV per atom in nine of ten, but about one magnetic run in fifty ended in another state."}, "notes": ["A learned potential took the relaxation's first steps, and DFT finished it. No distortion of lower symmetry was looked for, except any that an order of spins or orbitals brings, so the crystal may be unstable against one.", "The values with spin–orbit coupling rest on a further run, with no atom moved. All the others leave it out.", "The hull is built from a list of measured and predicted phases of these elements, in the same method. Most of those were relaxed by a learned potential and then loosely by DFT, which in a few left the potential's cell as it was.", "In our tests the cohesive energies of 22 transition metals missed by 0.4 eV per atom on average, and a compound carries its elements' errors in proportion.", "The states at the Fermi level are averaged over about 0.1 eV.", "A label such as Rh1 counts that element's sites, in the structure's order.", "The formation energy is relative to hcp Hf, fcc Rh and fcc Al.", "Our list of phases has no other structure of this formula, so none was compared."], "values": {"formation_energy_eV_per_atom": -1.119, "energy_above_hull_meV_per_atom": 23, "cohesive_energy_eV_per_atom": 5.87, "band_gap_eV": 0.0, "states_at_fermi_level_per_eV_per_atom": 0.3, "unenhanced_sommerfeld_coefficient_mJ_per_K2_per_mol_of_atoms": 0.7, "density_g_per_cm3": 9.23, "volume_Å3_per_atom": 13.95, "magnetic_order": "none", "formation_energy_with_spin_orbit_eV_per_atom": -1.117, "band_gap_with_spin_orbit_eV": 0.0, "states_at_fermi_level_with_spin_orbit_per_eV_per_atom": 0.3, "dimensions_of_bonding": 3, "is_polar": false, "nearest_neighbours_Å": {"Rh–Al": 2.58, "Hf–Rh": 2.67}, "neighbours": {"Hf": "8 Rh (4 at 2.67 and 4 at 2.68 Å) and 6 Al (4 at 3.02 and 2 at 3.13 Å)", "Rh1": "6 Al (2 at 2.58, 2 at 2.59 and 2 at 2.71 Å), 2 Hf at 2.67 Å and 5 Rh (1 at 2.99 and 4 at 3.01 Å)", "Rh2": "7 Al at 2.59 to 2.65 Å, 1 Hf at 2.68 Å and 5 Rh (2 at 2.94, 2 at 3.01 and 1 at 3.05 Å)", "Al1": "8 Rh (4 at 2.59 and 4 at 2.63 Å), 4 Al at 2.98 Å and 2 Hf at 3.13 Å", "Al2": "8 Rh (2 at 2.59, 4 at 2.65 and 2 at 2.71 Å), 2 Al at 2.92 Å and 2 Hf at 3.02 Å", "Al3": "8 Rh (2 at 2.58, 2 at 2.59 and 4 at 2.61 Å) and 4 Al (2 at 2.98 and 2 at 3.01 Å)"}, "lowest_mixture_of_other_formulas": [{"formula": "RhAl", "space_group": "Pm-3m", "share_of_atoms": 0.667, "formation_energy_eV_per_atom": -1.167, "structure_is_from": "the Materials Project"}, {"formula": "Rh2HfAl", "space_group": "I4/mmm", "share_of_atoms": 0.333, "formation_energy_eV_per_atom": -1.094, "structure_is_from": "OQMD"}], "energy_above_that_mixture_meV_per_atom": 23}, "structure": {"cell": {"a": 4.224, "b": 12.668, "c": 6.256}, "sites": [["Hf", "2a", 0, 0, 0], ["Rh", "4l", 0, 0.5, 0.2612], ["Rh", "8n", 0, 0.1692, 0.2563], ["Al", "2d", 0, 0, 0.5], ["Al", "4i", 0, 0.3295, 0], ["Al", "4j", 0, 0.3345, 0.5]], "relaxed_in": "r²SCAN", "before_relaxation": {"source": "a calculated one from the Alexandria database", "space_group": "Cmmm", "cell": {"a": 4.267, "b": 12.777, "c": 6.276}, "sites": [["Hf", "2a", 0, 0, 0], ["Rh", "4l", 0, 0.5, 0.2604], ["Rh", "8n", 0, 0.1695, 0.2553], ["Al", "2d", 0, 0, 0.5], ["Al", "4i", 0, 0.3305, 0], ["Al", "4j", 0, 0.3347, 0.5]]}}, "notes_on_the_results": {"notes": ["The relaxed crystal is itself among the listed phases, one from Alexandria.", "No lower state came from starting with parallel spins."]}, "run_times": {"relaxation_and_ground_state": ["The learned potential PET-MAD, first guess at the structure, which DFT may not use (12 atoms): 14 s on 4 vCPUs (AMD EPYC).", "r²SCAN single point, 5 runs (12 atoms): from 13 s (192 k-points, light settings) to 27 s (540 k-points) on 4 vCPUs (AMD EPYC), summing to 94 s.", "r²SCAN relaxation (12 atoms, 216 k-points, 7 steps): 14 s on 16 vCPUs (AMD EPYC).", "r²SCAN single point with band energies (12 atoms, 270 k-points, bands at 220 k-points): 15 s on 16 vCPUs (AMD EPYC).", "r²SCAN single point with density of states (12 atoms, 144 k-points, 1,152-point k-mesh for the density of states): 11 s on 16 vCPUs (AMD EPYC).", "r²SCAN+SOC single point with density of states (12 atoms, 144 k-points, 1,152-point k-mesh for the density of states): 32 s on 16 vCPUs (AMD EPYC).", "Together these used 26 vCPU-minutes."]}}